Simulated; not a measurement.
{"material": "amorphous Si₃₃Ge₃₂Te₃₅", "nominal_atomic_percent": {"Ge": 32.0, "Si": 33.0, "Te": 35.0}, "how_its_cells_were_made": "A learned potential (a NEP) cooled 6 melts of about 100 atoms (starting temperature 1200 K) at 0.7 K/ps, under 0.3 GPa, and another, PET-MAD, annealed them. VASP, in r²SCAN+rVV10 without spin, then relaxed each glass's atoms and volume at 0 K. The melts were cooled under a load, which was chosen to bring six trial glasses near their measured densities. So fast a quench leaves more disorder than a real glass has, and the composition may really crystallise or unmix.", "cell": "Number 2 of 6. One cell's values scatter about the glass's.", "atoms_in_the_cell": {"Ge": 32, "Si": 33, "Te": 35}, "structure": {"method": "A learned potential's quench, last relaxed in r²SCAN+rVV10 by our DFT code.", "cubic_cell_side_angstrom": 14.054, "positions_angstrom": {"Ge": [[7.64, 7.85, 0.12], [4.38, 10.19, 12.85], [0.93, 7.44, 12.17], [0.61, 2.84, 3.42], [1.12, 5.05, 12.59], [6.1, 9.68, 0.62], [3.15, 4.65, 13.82], [2.95, 11.24, 5.72], [5.1, 5.66, 12.72], [10.88, 10.98, 4.0], [6.38, 12.19, 7.34], [4.78, 3.6, 5.85], [1.16, 12.65, 12.84], [10.28, 10.43, 1.32], [10.12, 1.73, 7.5], [7.33, 0.06, 10.23], [6.97, 11.98, 4.88], [5.1, 7.96, 11.63], [13.08, 4.2, 9.3], [9.32, 12.62, 5.04], [4.28, 1.61, 11.26], [12.29, 13.0, 7.15], [13.29, 1.73, 5.16], [3.89, 12.94, 10.0], [11.64, 6.05, 9.98], [13.82, 13.61, 4.11], [1.42, 10.36, 1.61], [12.47, 9.96, 11.91], [10.89, 2.11, 5.16], [12.11, 1.96, 9.01], [13.37, 4.26, 14.03], [1.24, 4.04, 10.36]], "Si": [[6.79, 9.59, 4.32], [13.58, 1.02, 7.4], [7.67, 1.49, 2.95], [9.88, 13.4, 7.23], [12.47, 0.19, 10.64], [10.2, 5.98, 11.86], [9.24, 5.34, 6.54], [9.36, 8.17, 1.74], [11.01, 1.29, 14.02], [7.58, 6.6, 5.43], [10.99, 6.4, 7.69], [12.86, 11.67, 5.21], [1.92, 1.77, 10.51], [5.37, 6.28, 2.49], [3.27, 5.26, 2.1], [3.12, 5.17, 9.32], [10.46, 8.94, 5.11], [5.34, 8.7, 2.69], [9.65, 0.57, 3.78], [10.31, 6.09, 1.51], [11.6, 5.48, 3.33], [8.0, 3.78, 3.45], [8.6, 8.17, 3.96], [0.34, 0.73, 11.94], [8.79, 7.87, 12.09], [6.21, 5.05, 4.35], [9.19, 2.82, 13.96], [10.04, 4.24, 4.62], [8.55, 4.57, 1.31], [13.65, 4.7, 2.35], [6.65, 5.74, 0.54], [11.63, 5.9, 13.67], [13.31, 1.86, 13.77]], "Te": [[8.1, 3.42, 7.72], [12.49, 7.66, 4.31], [3.04, 7.62, 10.01], [2.65, 8.42, 0.01], [2.07, 11.01, 11.03], [5.75, 0.1, 3.9], [13.2, 5.33, 6.9], [10.95, 13.67, 1.87], [3.54, 2.09, 13.81], [13.12, 11.72, 14.03], [3.11, 12.28, 0.56], [10.57, 8.89, 7.63], [9.82, 10.18, 12.24], [12.93, 11.99, 9.5], [1.95, 0.9, 8.09], [5.24, 4.14, 10.5], [3.28, 3.08, 3.5], [0.62, 0.83, 1.69], [12.93, 8.06, 13.93], [9.11, 3.68, 11.55], [7.25, 7.83, 10.09], [5.78, 0.57, 8.0], [10.34, 13.92, 12.01], [5.84, 12.55, 11.91], [3.11, 9.34, 3.63], [1.25, 6.53, 2.93], [13.56, 7.88, 9.89], [7.78, 11.51, 1.48], [7.28, 1.26, 0.42], [2.29, 13.54, 4.55], [3.27, 5.59, 6.86], [4.48, 10.8, 8.49], [8.59, 11.94, 8.91], [6.17, 8.42, 6.52], [0.53, 10.11, 6.15]]}}, "density": {"method": "The volume that VASP's r²SCAN+rVV10 gave after the learned potential's quench.", "known_error": "It was about 4% under the measured density in 32 chalcogenide glasses and films.", "g_per_cm3": 4.62}, "thermal_conductivity": {"method": "Calculated by the harmonic theory of Allen and Feldman, in r²SCAN+rVV10 without spin, by our plane-wave PAW DFT code. That relaxed the cell's atoms again at its volume, to 0.003 eV/Å, and found its force constants by perturbation theory, at 300 eV and Γ. They were interpolated to 4×4×4 wavevectors. The long-ranged forces of the Born charges are left out in this cell, where the filled and empty levels at that k-point, which may be a defect's, lie within 0.5 eV, and the levels there are smeared by 0.05 eV. A mode's diffusivity sums its couplings to the others by the heat flux, and we gave that sum's delta function a Gaussian's standard deviation of 0.5 meV, which is four spacings of the lower half of the modes. The modes have Bose–Einstein statistics, and the structure is frozen at every temperature. Anharmonicity, the long free paths of sound waves, any electrons' heat and a film's interfaces are left out.", "known_error": "It usually reads low, and it failed its check on changes. For about 35 chalcogenide glasses and films at room temperature, it gave a median of about 0.75 of the measured value, and 0.6 to 1.15 for eight in ten. Most bulk selenides read about 0.7, as did Ge₂Sb₂Te₅, the best-measured film, while one laboratory's films and two Te-rich glasses mostly read high. It followed the changes among bulk Ge–Ga–Se glasses, but among like tellurides it did worse than assuming none. Other temperatures are unchecked, and many such glasses soften or crystallise below 600 K.", "at_300_k_w_per_m_k": 0.168, "along_x_y_and_z_at_300_k_w_per_m_k": [0.168, 0.167, 0.169], "by_temperature_w_per_m_k": {"100 K": 0.145, "150 K": 0.157, "200 K": 0.163, "250 K": 0.166, "300 K": 0.168, "400 K": 0.17, "500 K": 0.171, "600 K": 0.171}}, "run_times": ["r²SCAN+rVV10 relaxation, perturbation theory and Allen–Feldman sums in our DFT code (100 atoms): 667 s on 16 vCPUs (AMD EPYC)."]}